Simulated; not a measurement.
{"formula": "Ti3Ge", "space_group": "Pm-3m", "property": "optical response and colour of a metal", "method": {"name": "r²SCAN", "program": "dft", "known_error": "In our tests on 21 metals, its reflectance near 633 nm missed the measured one by 4 percentage points in the median, but by 19 to 28 in copper, TiN and AuAl₂, and in an earlier test by 38 in VN."}, "notes": ["The spectrum is that of independent particles, without local fields or spin–orbit coupling. The free electrons' damping isn't calculated, but taken as 0.1 eV. The transitions between bands are smeared by 0.1 eV, and their lifetimes, which would smooth peaks and dips, are left out.", "A reflectance is a flat surface's at normal incidence, and the colour is that of its mirror reflection in daylight. They and ε are means over polarisations. The film is free-standing and has that mean ε, and the sunlight is AM1.5G. The sphere is far smaller than the wavelength, and a value for a range is a mean over photon energy. The dip is the lowest clear local minimum from 390 to 750 nm, and its place is only rough.", "The lowest plasmon is taken as the first energy at which ε₁ rises through zero with an ε₂ under 2, or under 5 if that zero is sharp. The strongest peak of energy loss can lie far higher. Over 8 eV ε₁ often grazes zero, so the plasmon can be many eV wide, and another zero could have counted. Its energy hasn't been tested against measurement."], "caution": "The crystal's structure or ground state is in some doubt; see the notes after the results.", "structure": {"cell": {"a": 3.997}, "sites": [["Ti", "3c", 0, 0.5, 0.5], ["Ge", "1a", 0, 0, 0]], "relaxed_in": "r²SCAN", "starting_structure": "a calculated one from the Open Quantum Materials Database"}, "values": {"unscreened_plasma_energy_of_free_electrons_eV": 3.61, "lowest_plasmon_eV": 17.52, "interband_onset_eV": null, "reflectance_percent": {"450 nm": 53, "550 nm": 51, "633 nm": 49, "650 nm": 48}, "permittivity_at_633_nm": {"ε1": 2.3, "ε2": 17}, "dip_in_reflectance": {"wavelength_nm": 670, "reflectance_percent": 46}, "interband_ε2": {"0.5 eV": 81, "0.75 eV": 69, "1 eV": 52, "1.25 eV": 41, "1.5 eV": 19, "2 eV": 17, "3 eV": 12, "5 eV": 14}, "colour_CIELAB": {"L*": 77, "a*": -3, "b*": -2, "C*": 4}, "sunlight_absorbed_by_an_opaque_piece_percent": 39, "daylight_through_a_10_nm_film_percent": 24, "absorption_of_a_small_sphere_in_water_um2_per_um3": {"400 to 700 nm": 16, "700 to 1350 nm": 5.5}, "mean_interband_ε2_from_800_to_2500_nm": 51}, "ground_state": {"method": "r²SCAN", "program": "dft", "energy_above_hull_meV_per_atom": 89, "magnetic_order": "none"}, "notes_on_the_results": {"notes": ["The mean ε₁ first rises through zero at 1.80 eV, but with an ε₂ of 13 that is too damped to count as a plasmon. The lowest zero that is sharp, or has little loss, is the plasmon at 17.52 eV.", "Up to 8 eV, the mean ε₂ of the transitions between bands has local peaks of 21 at 2.4 eV, 14 at 5.1 eV and 11 at 6.4 eV. It is already over 1 at 0.3 eV, the lowest energy that is looked at, so no onset is given. A clear window, in which it stays under 1 just above the plasmon, is looked for only where the plasmon lies under 5 eV.", "Between 0.5 and 5 eV, a small sphere of it in water absorbs with its most prominent peak at 1.73 eV, where its cross-section for each volume is 16 μm² per μm³ and ε is −3.8 + 12i. By 5 eV that cross-section has risen further, to 35. The sphere's plasmon needs ε₁ near −3.5 and a small ε₂.", "The remaining notes are on the crystal's structure and ground state.", "Another structure of this formula, one built by analogy in space group P4_2/n, lies 83 meV per atom below the crystal.", "Another structure of this formula, one from the Materials Project in space group I-4, lies 73 meV per atom below the crystal."]}, "run_times": {"this_property": ["r²SCAN single point with independent-particle optics (4 atoms, 11×11×11 k-mesh, 62 bands, k·p interpolation between the k-points): 37 s on 4 vCPUs (Intel Xeon)."]}}